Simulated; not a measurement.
{"formula": "ZrNiPtIn", "space_group": "F-43m", "property": "optical response and colour of a metal", "method": {"name": "r²SCAN", "program": "dft", "known_error": "In our tests on 21 metals, its reflectance near 633 nm missed the measured one by 4 percentage points in the median, but by 19 to 28 in copper, TiN and AuAl₂, and in an earlier test by 38 in VN."}, "notes": ["The spectrum is that of independent particles, without local fields or spin–orbit coupling. The free electrons' damping isn't calculated, but taken as 0.1 eV. The transitions between bands are smeared by 0.1 eV, and their lifetimes, which would smooth peaks and dips, are left out.", "A reflectance is a flat surface's at normal incidence, and the colour is that of its mirror reflection in daylight. They and ε are means over polarisations. The film is free-standing and has that mean ε, and the sunlight is AM1.5G. The sphere is far smaller than the wavelength, and a value for a range is a mean over photon energy.", "The lowest plasmon is taken as the first energy at which ε₁ rises through zero with an ε₂ under 2, or under 5 if that zero is sharp. The strongest peak of energy loss can lie far higher. Over 8 eV ε₁ often grazes zero, so the plasmon can be many eV wide, and another zero could have counted. Its energy hasn't been tested against measurement."], "values": {"unscreened_plasma_energy_of_free_electrons_eV": 4.52, "lowest_plasmon_eV": 13.86, "interband_onset_eV": null, "reflectance_percent": {"450 nm": 40, "550 nm": 45, "633 nm": 46, "650 nm": 46}, "permittivity_at_633_nm": {"ε1": 3.4, "ε2": 16}, "interband_ε2": {"0.5 eV": 61, "0.75 eV": 48, "1 eV": 22, "1.25 eV": 12, "1.5 eV": 10, "2 eV": 15, "3 eV": 12, "5 eV": 8.1}, "colour_CIELAB": {"L*": 72, "a*": -2, "b*": 4, "C*": 4}, "sunlight_absorbed_by_an_opaque_piece_percent": 47, "daylight_through_a_10_nm_film_percent": 30, "absorption_of_a_small_sphere_in_water_um2_per_um3": {"400 to 700 nm": 14, "700 to 1350 nm": 8.6}, "mean_interband_ε2_from_800_to_2500_nm": 30}, "structure": {"cell": {"a": 6.462}, "sites": [["Zr", "4a", 0, 0, 0], ["Ni", "4c", 0.25, 0.25, 0.25], ["Pt", "4d", 0.75, 0.75, 0.75], ["In", "4b", 0.5, 0.5, 0.5]], "relaxed_in": "r²SCAN", "starting_structure": "a calculated one from the Open Quantum Materials Database"}, "ground_state": {"method": "r²SCAN", "program": "dft", "energy_above_hull_meV_per_atom": 69, "magnetic_order": "none"}, "notes_on_the_results": {"notes": ["The mean ε₁ first rises through zero at 1.51 eV, but with an ε₂ of 11 that is too damped to count as a plasmon. The lowest zero that is sharp, or has little loss, is the plasmon at 13.86 eV.", "Up to 8 eV, the mean ε₂ of the transitions between bands has local peaks of 16 at 1.9 eV, 19 at 3.8 eV and 10 at 5.8 eV. It is already over 1 at 0.3 eV, the lowest energy that is looked at, so no onset is given. A clear window, in which it stays under 1 just above the plasmon, is looked for only where the plasmon lies under 5 eV.", "Between 0.5 and 5 eV, a small sphere of it in water absorbs with its most prominent peak at 1.44 eV, where its cross-section for each volume is 14 μm² per μm³ and ε is −2.2 + 11i. By 5 eV that cross-section has risen further, to 63. The sphere's plasmon needs ε₁ near −3.5 and a small ε₂."]}, "run_times": {"this_property": ["r²SCAN single point with independent-particle optics (4 atoms, 1,024 k-points, 68 bands, k·p interpolation between the k-points): 41 s on 4 vCPUs (AMD EPYC)."]}}